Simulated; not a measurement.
{"material": "amorphous SiO₂/largely crystalline HfO₂ with an oxide layer of 75% Ag and 25% C", "family": "dipole layers between amorphous silica and largely crystalline hafnia", "design": {"dopant": "C", "codopant": "Ag", "share": 75}, "added_cations_1e14_per_cm2": {"Ag": 5.44, "C": 1.81}, "method": "Learned potentials made this structure. NEP89 quenched the two films, and PET-MAD relaxed them, and then, with every mass set to 25 u, melted the middle of the stack at 5000 K, held it at 3200 K for 4.5 ps, cooled it to 1400 K in 9 ps and then to 100 K, and relaxed it. r²SCAN at 500 eV (PAW, Γ point, dipole correction) then relaxed it for up to 12 steps, towards 0.12 eV/Å. Atoms tagged 0 stayed where the potentials put them, and those tagged 2 moved as one body. The undoped stacks' and crystalline oxides' values were calculated beforehand in the DFT code, with the same PAW files. A threshold shift is the vacuum step of a blank, which is the same stack with a layer of HfO₂, less this stack's. In trials with C alone, no chain of bonds joined the silica to the hafnia in 12 of 16 cells. The shift of such a cell is that of two separate faces with the oxide between them, and not of a bonded gate stack. About half of the carbon was free CO₂.", "check_against_measurements": "This method missed its check: for six elements, differences between mean shifts were 0.32 V off, where 0.25 was allowed and predicting no change gives 0.44. That supports a large change's direction, and not its size. The other quantities are unchecked. No measured shift was compared for Ag. No measured shift was compared for C.", "limits": "There is no silicon channel, gate metal or fixed charge, and the layer was put at the interface by hand. The potentials have no explicit long-range electrostatics. PET-MAD's energies favour large dipoles more than r²SCAN's do, so it probably exaggerates differences between layers. The slab's free faces can set its gap. The melt's height is fixed by an assumed volume for each oxide, which the added thickness mostly repeats.", "note": "This is one small glass. Its step scatters from glass to glass by 0.6 to 1.2 V, depending on the layer, so only the mean of many is a prediction. A state's shares are as the DFT code divides it among the atoms, and another division would give other shares.", "zero_of_the_shifts": "The blank only adds HfO₂ to HfO₂, which should shift nothing, yet its vacuum step lies 0.26 ± 0.05 V from that of the stack with no layer, for an unknown cause. So the zero of these shifts is unsure by about that much, and those from the blank were mostly more negative than the measured ones.", "threshold_shift_of_all_cells_V": {"mean": -0.906, "standard_error": 0.093, "cells": 125, "mean_from_the_stack_with_no_layer": -0.631}, "r2SCAN": {"vacuum_step_hafnia_less_silica_eV": -0.947, "slab_gap_eV": 1.512, "highest_filled_state_shares": {"O": 0.82, "Si": 0.04, "Hf": 0.0, "C": 0.0, "Ag": 0.15}, "lowest_empty_state_shares": {"O": 0.36, "Si": 0.03, "Hf": 0.02, "C": 0.01, "Ag": 0.58}, "threshold_shift_V": -0.672, "largest_force_left_eV_per_angstrom": 0.665, "dopants": {"Ag": {"effective_coordination_number": 2.97, "oxygen_bond_angstrom": 2.296, "share_of_its_oxygens_on_Si": 0.42, "share_of_its_oxygens_on_Hf": 0.74}, "C": {"effective_coordination_number": 1.99, "oxygen_bond_angstrom": 1.164, "share_of_its_oxygens_on_Si": 0.0, "share_of_its_oxygens_on_Hf": 0.0}}, "Si_O_Si_bridges": 42, "oxygens_on_one_Si": 11, "O_O_bonds": 0}, "structure_from_the_learned_potentials": {"cell_angstrom": [10.5, 10.5, 29.0], "elements": "O O O O O O Si Si O Si Si O Si Si O O O Si O O O O O Si O Si O O O O O O Si O O Si Si Si O Si O O O O Si O O O Si O O Si Si Si O Si O O O Si O Si O O O Si O O O Si O O O Hf O Hf O O Hf O O O O O Hf Hf O O O O O O Hf O Hf O O O O Hf O O O O O O Hf Hf Hf Hf O O Hf O O O Hf Hf O O O Hf O O O Hf Hf Hf O Hf O O O Hf Hf O O Hf O O O O O Hf O O C O Ag Ag Ag O Ag O Ag O Ag O C", "tags": "010010110101110000001111100001100101110110010101000011100010001111111111211221122212122212112112111122211112121122222122212122222121121112112111111111111111111", "positions_angstrom": [[6.141, 8.973, 7.386], [1.488, 1.217, 11.801], [9.391, 1.949, 9.146], [10.166, 5.298, 6.34], [10.038, 7.025, 12.056], [6.963, 2.756, 8.498], [8.346, 3.212, 9.251], [3.554, 0.319, 14.696], [1.742, 6.793, 5.568], [0.792, 7.932, 11.593], [8.683, 5.002, 6.946], [8.95, 0.457, 11.243], [8.932, 3.613, 12.111], [1.119, 0.149, 12.948], [5.403, 3.307, 6.54], [3.148, 7.397, 7.744], [1.824, 9.548, 8.069], [3.17, 6.574, 6.34], [3.683, 3.306, 8.518], [4.172, 9.455, 9.135], [2.192, 7.449, 12.324], [8.412, 2.382, 13.004], [8.9, 4.927, 13.04], [3.754, 3.022, 10.133], [0.977, 7.819, 10.004], [0.199, 6.823, 6.09], [8.494, 9.266, 6.662], [4.538, 7.1, 5.611], [6.724, 8.22, 5.09], [4.275, 1.694, 10.916], [1.884, 3.26, 13.324], [7.877, 6.436, 6.724], [0.592, 8.653, 8.656], [2.286, 3.403, 10.652], [10.077, 9.801, 9.139], [9.039, 0.415, 9.621], [9.81, 6.222, 13.454], [8.031, 0.871, 12.517], [7.638, 0.006, 8.9], [2.381, 6.475, 13.647], [6.554, 0.906, 11.901], [3.407, 5.007, 6.591], [8.854, 4.558, 8.519], [10.422, 3.406, 11.566], [5.357, 8.448, 6.029], [8.933, 6.957, 14.567], [4.016, 9.436, 6.371], [5.152, 2.864, 13.133], [8.147, 7.855, 5.88], [7.968, 3.675, 6.26], [6.979, 1.038, 6.553], [7.304, 10.127, 7.373], [5.113, 1.456, 12.324], [5.338, 5.481, 10.006], [8.165, 10.485, 13.894], [4.506, 4.257, 7.507], [0.11, 7.644, 7.492], [5.345, 5.358, 8.42], [2.971, 7.128, 15.01], [3.329, 9.028, 7.819], [9.567, 7.525, 5.112], [6.842, 2.643, 6.888], [7.988, 3.671, 10.775], [9.244, 1.198, 16.203], [0.513, 9.398, 12.15], [9.429, 0.23, 14.934], [4.803, 4.169, 10.688], [2.269, 10.156, 13.95], [5.676, 6.681, 10.9], [1.39, 2.835, 11.872], [0.037, 0.824, 13.926], [4.582, 0.337, 13.395], [10.323, 3.704, 23.908], [5.091, 1.495, 19.846], [6.796, 8.561, 16.557], [10.321, 10.394, 22.382], [5.072, 9.276, 22.095], [2.651, 7.93, 17.7], [3.465, 9.666, 17.987], [5.071, 6.554, 21.896], [5.072, 4.024, 22.086], [6.82, 3.705, 23.905], [6.576, 10.438, 20.322], [8.571, 9.279, 22.09], [5.21, 6.626, 19.775], [6.821, 5.143, 22.376], [10.324, 6.51, 23.848], [10.319, 1.261, 23.859], [4.893, 8.53, 18.959], [1.571, 9.274, 22.091], [10.408, 5.461, 20.238], [3.388, 5.413, 20.258], [1.571, 7.802, 23.479], [10.313, 0.332, 20.005], [3.636, 3.565, 14.174], [8.572, 4.029, 22.093], [8.902, 8.908, 18.146], [1.787, 5.083, 17.778], [1.578, 0.23, 17.994], [6.801, 9.351, 18.682], [5.079, 1.303, 21.898], [8.572, 6.557, 21.893], [3.318, 8.95, 23.91], [8.026, 7.474, 9.565], [3.404, 1.832, 15.231], [9.881, 9.386, 15.779], [3.138, 6.184, 16.898], [1.572, 2.555, 23.484], [8.506, 5.874, 19.522], [5.071, 7.803, 23.482], [8.206, 3.759, 15.826], [4.024, 4.592, 15.806], [10.324, 5.141, 22.376], [3.322, 6.508, 23.851], [1.576, 6.552, 21.893], [10.32, 8.952, 23.906], [3.321, 10.388, 22.381], [9.944, 0.02, 17.83], [6.821, 6.511, 23.85], [6.822, 8.952, 23.908], [8.573, 1.309, 21.898], [1.653, 1.241, 19.794], [1.573, 4.022, 22.089], [8.588, 3.976, 18.905], [3.323, 3.702, 23.907], [3.322, 5.14, 22.377], [8.571, 7.807, 23.478], [5.073, 2.557, 23.48], [3.324, 1.26, 23.851], [8.63, 2.291, 19.898], [1.568, 1.302, 21.901], [8.275, 0.952, 18.487], [3.349, 0.048, 20.123], [6.822, 10.395, 22.383], [8.588, 7.823, 16.354], [6.689, 5.286, 20.283], [4.842, 5.946, 17.919], [8.572, 2.556, 23.485], [6.664, 2.595, 19.973], [3.252, 2.628, 19.478], [6.826, 1.262, 23.859], [3.906, 9.907, 15.978], [0.854, 5.933, 13.974], [1.626, 4.567, 19.631], [7.104, 7.554, 19.505], [3.504, 5.406, 13.189], [9.375, 3.71, 15.945], [0.477, 2.867, 19.625], [5.069, 7.965, 15.401], [6.636, 4.976, 17.141], [6.792, 1.975, 17.003], [7.386, 8.624, 11.475], [3.905, 3.039, 17.406], [8.653, 6.264, 17.54], [5.661, 6.228, 13.146], [5.275, 0.476, 18.085], [3.866, 8.421, 10.914], [0.018, 3.72, 16.013], [7.682, 8.042, 10.515]]}, "structure_after_r2SCAN": {"cell_angstrom": [10.5, 10.5, 29.0], "elements": "O O O O O O Si Si O Si Si O Si Si O O O Si O O O O O Si O Si O O O O O O Si O O Si Si Si O Si O O O O Si O O O Si O O Si Si Si O Si O O O Si O Si O O O Si O O O Si O O O Hf O Hf O O Hf O O O O O Hf Hf O O O O O O Hf O Hf O O O O Hf O O O O O O Hf Hf Hf Hf O O Hf O O O Hf Hf O O O Hf O O O Hf Hf Hf O Hf O O O Hf Hf O O Hf O O O O O Hf O O C O Ag Ag Ag O Ag O Ag O Ag O C", "tags": "010010110101110000001111100001100101110110010101000011100010001111111111211221122212122212112112111122211112121122222122212122222121121112112111111111111111111", "positions_angstrom": [[6.141, 8.973, 7.386], [1.287, 1.123, 11.635], [9.391, 1.949, 9.146], [10.166, 5.298, 6.34], [10.013, 6.852, 12.009], [6.963, 2.756, 8.498], [8.338, 3.216, 9.254], [3.334, 0.276, 14.566], [1.742, 6.793, 5.568], [0.688, 7.853, 11.558], [8.683, 5.002, 6.946], [8.837, 0.408, 11.222], [8.812, 3.591, 12.104], [0.904, 0.089, 12.811], [5.403, 3.307, 6.54], [3.148, 7.397, 7.744], [1.824, 9.548, 8.069], [3.17, 6.574, 6.34], [3.683, 3.306, 8.518], [4.172, 9.455, 9.135], [2.107, 7.475, 12.302], [8.224, 2.355, 12.943], [8.851, 4.855, 13.092], [3.648, 3.056, 10.121], [0.943, 7.775, 9.977], [0.199, 6.823, 6.09], [8.494, 9.266, 6.662], [4.538, 7.1, 5.611], [6.724, 8.22, 5.09], [4.172, 1.74, 10.909], [1.81, 3.176, 13.148], [7.877, 6.436, 6.724], [0.592, 8.653, 8.656], [2.12, 3.331, 10.507], [10.077, 9.801, 9.139], [9.031, 0.409, 9.61], [9.768, 6.151, 13.471], [7.874, 0.842, 12.452], [7.638, 0.006, 8.9], [2.309, 6.463, 13.591], [6.406, 0.816, 11.819], [3.407, 5.007, 6.591], [8.854, 4.558, 8.519], [10.275, 3.331, 11.509], [5.357, 8.448, 6.029], [8.924, 6.991, 14.527], [4.016, 9.436, 6.371], [5.088, 2.79, 13.152], [8.147, 7.855, 5.88], [7.968, 3.675, 6.26], [6.979, 1.038, 6.553], [7.304, 10.127, 7.373], [5.001, 1.419, 12.302], [5.252, 5.526, 9.998], [7.99, 10.481, 13.837], [4.506, 4.257, 7.507], [0.11, 7.644, 7.492], [5.345, 5.358, 8.42], [2.884, 7.162, 14.935], [3.329, 9.028, 7.819], [9.567, 7.525, 5.112], [6.842, 2.643, 6.888], [7.896, 3.702, 10.749], [9.013, 1.323, 16.048], [0.273, 9.299, 12.094], [9.253, 0.294, 14.844], [4.585, 4.288, 10.708], [2.094, 10.107, 13.763], [5.658, 6.772, 10.777], [1.244, 2.744, 11.73], [-0.125, 0.812, 13.81], [4.436, 0.272, 13.33], [9.902, 3.873, 23.752], [4.668, 1.567, 19.679], [6.554, 8.693, 16.406], [9.9, 10.563, 22.227], [4.65, 9.445, 21.939], [2.266, 7.956, 17.58], [3.05, 9.696, 17.854], [4.65, 6.723, 21.74], [4.651, 4.193, 21.93], [6.398, 3.874, 23.75], [6.171, 10.567, 20.16], [8.15, 9.448, 21.934], [4.798, 6.767, 19.626], [6.4, 5.312, 22.22], [9.903, 6.679, 23.692], [9.898, 1.43, 23.704], [4.53, 8.636, 18.784], [1.149, 9.443, 21.935], [10.008, 5.581, 20.088], [2.964, 5.559, 20.098], [1.149, 7.971, 23.324], [9.88, 0.484, 19.876], [3.497, 3.576, 14.05], [8.151, 4.198, 21.938], [8.556, 9.027, 18.037], [1.369, 5.121, 17.649], [1.189, 0.307, 17.876], [6.462, 9.46, 18.528], [4.658, 1.472, 21.743], [8.15, 6.726, 21.737], [2.897, 9.119, 23.754], [8.182, 7.715, 9.922], [3.185, 1.798, 15.076], [9.674, 9.482, 15.742], [2.794, 6.167, 16.818], [1.15, 2.724, 23.328], [8.127, 5.993, 19.368], [4.65, 7.972, 23.327], [7.323, 3.815, 15.849], [3.478, 4.53, 15.738], [9.902, 5.31, 22.221], [2.901, 6.676, 23.696], [1.155, 6.72, 21.738], [9.898, 9.12, 23.751], [2.9, 10.557, 22.226], [9.575, 0.14, 17.702], [6.399, 6.68, 23.695], [6.4, 9.121, 23.752], [8.151, 1.478, 21.743], [1.241, 1.358, 19.655], [1.152, 4.191, 21.934], [8.143, 4.087, 18.785], [2.901, 3.871, 23.751], [2.901, 5.309, 22.221], [8.149, 7.976, 23.322], [4.652, 2.726, 23.325], [2.903, 1.429, 23.695], [8.268, 2.375, 19.725], [1.146, 1.471, 21.746], [7.872, 1.067, 18.294], [2.948, 0.161, 19.974], [6.4, 10.563, 22.228], [8.352, 7.899, 16.252], [6.264, 5.425, 20.129], [4.501, 5.989, 17.797], [8.151, 2.725, 23.329], [6.243, 2.685, 19.8], [2.795, 2.752, 19.38], [6.405, 1.431, 23.703], [3.574, 9.886, 15.883], [0.822, 5.872, 13.963], [1.212, 4.665, 19.5], [6.717, 7.674, 19.358], [3.422, 5.41, 13.092], [8.484, 3.989, 15.905], [0.026, 2.96, 19.458], [4.86, 7.948, 15.435], [5.721, 4.095, 18.039], [6.313, 1.704, 16.553], [7.384, 8.348, 12.02], [3.202, 2.793, 17.196], [8.41, 6.407, 17.453], [5.295, 6.88, 12.97], [4.888, 0.541, 17.927], [3.656, 8.596, 10.943], [-0.883, 4.172, 15.908], [7.757, 8.012, 10.964]]}, "run_times": ["melt and quench of 2 cells with the learned potential PET-MAD, 64 runs (159 atoms): 2,135 to 7,452 s each on 4 vCPUs (AMD EPYC, Intel Xeon).", "r²SCAN relaxation, 126 runs (159 atoms): 114 to 886 s each on 16 vCPUs (AMD EPYC, Intel Xeon).", "HSE06 single point, 4 runs (159 atoms): 567 to 666 s each on 16 vCPUs (AMD EPYC, Intel Xeon)."]}